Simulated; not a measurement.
{"formula": "ZnS2", "space_group": "Pa-3", "property": "relaxed structure and ground state", "method": {"name": "r²SCAN+rVV10", "program": "dft", "in_general": "The crystal is relaxed with density functional theory in a plane-wave PAW code, using r²SCAN+rVV10, with spin. That is r²SCAN, a meta-GGA functional, with the nonlocal rVV10 term for dispersion forces. DFT starts from a learned potential's guess (PET-MAD or PET-OMat) where that lies near the starting structure, and from the starting structure too where the guess goes far. A few collinear magnetic orders are tried wherever a moment survives, and the relaxation keeps the starting symmetry unless such an order lowers it. All this is at 0 K, for perfectly ordered crystals, without zero-point energy, spin–orbit coupling or a Hubbard U."}, "structure": {"cell": {"a": 5.923}, "sites": [["Zn", "4a", 0, 0, 0], ["S", "8c", 0.399, 0.399, 0.399]], "relaxed_in": "r²SCAN+rVV10", "starting_structure": "a calculated one from the Materials Project", "before_relaxation": {"space_group": "Pa-3", "cell": {"a": 5.945}, "sites": [["Zn", "4a", 0, 0, 0], ["S", "8c", 0.3998, 0.3998, 0.3998]]}}, "values": {"volume_Å3_per_atom": 17.31, "density_g_per_cm3": 4.14, "formation_energy_eV_per_atom": -0.537, "cohesive_energy_eV_per_atom": 3.15, "band_gap_eV": 1.78, "least_direct_gap_eV": 1.92, "magnetic_order": "none"}, "notes_on_the_results": {"notes": ["Relaxed ZnS₂: space group Pa-3, 12 atoms in the primitive cell, 17.31 Å³ per atom, 4.14 g/cm³", "Neighbours: Zn has 6 S at 2.51 Å [ZnS₆ octahedron, angles 87 to 93°]. S has 1 S at 2.07 Å and 3 Zn at 2.51 Å.", "Formation energy: −0.537 eV per atom, from hcp Zn (space group P6_3/mmc) and orthorhombic S₈ (space group Fddd).", "Magnetism: no moments survive from a start with parallel spins.", "Band gap (r²SCAN+rVV10): 1.78 eV, indirect, from Γ to a point near k = (0.23, 0.23, 0.23). The least direct gap is 1.92 eV, at Γ. Here k is in the reciprocal axes of the conventional cell."]}, "run_times": {"this_calculation": ["r²SCAN+rVV10 single point, 2 runs (12 atoms): 5 s (250 k-points) and 6 s (54 k-points, spin-polarised) on 4 vCPUs (AMD EPYC).", "r²SCAN+rVV10 relaxation (12 atoms, 54 k-points, 5 steps): 5 s on 4 vCPUs (AMD EPYC).", "r²SCAN+rVV10 single point with band energies, 3 runs (12 atoms, 54 k-points): from 4 s (bands at 9 k-points) to 6 s (bands at 32 k-points) on 4 vCPUs (AMD EPYC), summing to 14 s.", "Together these used 2.0 vCPU-minutes."]}}